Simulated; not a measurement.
{"material": "amorphous Ta₇₈Zr₂₂ oxide", "family": "optical oxide films and glasses", "design": {"base": "Ta", "second": "Zr", "second_percent": 22, "third": null, "third_percent": 0, "fourth": null, "fourth_percent": 0}, "nominal_atomic_percent": {"O": 70.5, "Ta": 23.01, "Zr": 6.49}, "method": "One cell of this glass, which learned potentials quenched from the melt and DFT then relaxed. One cell's values scatter about the glass's. Springs kept the hot anions from pairing. So fast a quench leaves more disorder than a real glass has, and the composition may really crystallise or unmix. VASP then calculated the cells in r²SCAN+rVV10 at one k-point, without spin. A cell counts as relaxed if no force is over 0.15 eV/Å. A learned potential proposes how the ions follow a strain or a field, and directions in which it slides are pinned. That can leave one cell's modulus a fifth too high. The moduli are Voigt's averages, an upper bound. Neighbours are counted within 1.32 times the cation's usual distance to its three nearest anions, and their means are over the cations. The mean bond length averages each kind of bond's median. The formation energy is from the elements' crystals and molecules, whose runs had their own cutoff and k-meshes, with no correction. The electrons' responses are plain r²SCAN's. The spectrum is of independent electrons on a finer mesh, with the empty bands raised by HSE06's shift. Tauc's line is fitted where α is 30,000 to 200,000 per cm, and no gap is given where it ends well below the cells' lowest transitions. The index is at 633 nm, from ε∞ in a finite field, with that spectrum's dispersion.", "check_against_measurements": {"summary": "Against measurements on dense films and bulk glasses of oxides and oxynitrides, this method's mean error, and its root-mean-square error in a change, were: density 1% low and 5% (45 cases); Young's modulus 18% low and 21% (29 cases); index 1% high and 3% (34 cases); dielectric constant κ 3% low and 37% (76 cases); Tauc gap 13% low and 23% (31 cases, and 1 with no value). Over amorphous materials of all sorts, they were 1% high and 2% for 50 bond lengths, and 1% high and 13% for 53 coordination numbers. No formation energy or thermal conductivity was compared.", "properties": {"density": {"bar": "met", "least_change_taken_as_resolved": "12%"}, "Young's modulus": {"bar": "missed, with an error in a change of 21% (23% among films), against a bar of 11% and 64% for predicting no change", "least_change_taken_as_resolved": "26%"}, "refractive index": {"bar": "missed, with an error in a change of 4.1% among films, against a bar of 3.5% and 19% for predicting no change", "least_change_taken_as_resolved": "7%"}, "dielectric constant κ": {"bar": "missed, with an error in a change of 37% (45% among films), against a bar of 15% and 90% for predicting no change", "least_change_taken_as_resolved": "57%"}, "Tauc gap": {"bar": "missed, with an error in a change of 23%, against a bar of 9% and 39% for predicting no change", "least_change_taken_as_resolved": "26%"}, "mean bond length": {"bar": "missed, with an error in a change of 2.7% among films, against a bar of 2% and 22% for predicting no change", "least_change_taken_as_resolved": "4%"}, "mean coordination number": {"bar": "missed, with an error in a change of 13% (15% among films), against a bar of 10% and 69% for predicting no change", "least_change_taken_as_resolved": "17%"}}}, "atoms_in_the_cell": {"O": 72, "Ta": 24, "Zr": 6}, "density_g_per_cm3": 7.477, "youngs_modulus_gpa": 106.533, "mean_coordination": 6.067, "mean_bond_length_angstrom": 2.025, "formation_energy_ev_per_atom": -3.148, "bulk_modulus_gpa": 72.571, "shear_modulus_gpa": 42.432, "failures": [], "structure_from_the_learned_potential": {"cubic_cell_side_angstrom": 11.119, "positions_angstrom": {"O": [[3.51, 1.837, 8.773], [4.67, 5.253, 1.533], [2.278, 9.536, 2.996], [7.197, 11.029, 5.728], [5.364, 3.31, 10.46], [2.204, 6.362, 3.2], [5.22, 8.623, 10.148], [7.638, 10.12, 9.638], [2.334, 2.879, 5.654], [1.54, 1.169, 0.426], [8.594, 4.463, 6.247], [8.048, 9.1, 7.457], [5.886, 7.521, 7.296], [5.128, 6.675, 3.856], [9.668, 4.744, 3.219], [0.684, 0.845, 8.611], [7.471, 1.167, 0.158], [9.753, 10.885, 7.161], [5.627, 5.155, 6.09], [1.566, 9.627, 0.263], [11.001, 3.382, 9.609], [5.824, 10.255, 7.803], [4.349, 8.685, 5.415], [2.696, 5.775, 5.984], [7.521, 7.127, 9.595], [1.706, 6.214, 0.197], [9.659, 1.189, 4.649], [5.034, 2.625, 6.679], [6.821, 3.11, 4.636], [3.99, 3.94, 4.156], [10.821, 7.355, 10.237], [10.311, 5.173, 0.49], [10.675, 2.696, 6.882], [8.869, 1.779, 9.075], [6.955, 8.714, 4.804], [1.633, 8.208, 5.064], [4.935, 9.385, 3.046], [3.966, 10.525, 0.853], [11.031, 5.596, 5.773], [6.23, 7.438, 1.417], [2.285, 3.91, 2.099], [6.623, 9.912, 1.163], [9.047, 10.997, 2.048], [10.721, 8.003, 6.935], [6.22, 1.339, 8.692], [9.904, 7.484, 4.379], [7.888, 1.968, 6.582], [2.184, 4.013, 10.394], [9.668, 5.48, 9.176], [3.82, 4.538, 8.054], [1.338, 11.032, 5.858], [9.977, 9.865, 4.802], [3.295, 10.648, 8.025], [8.527, 2.313, 2.83], [10.224, 2.398, 1.111], [8.201, 6.912, 6.096], [1.07, 5.754, 8.38], [3.016, 1.182, 2.902], [8.142, 5.945, 1.223], [3.622, 7.664, 1.535], [10.214, 10.672, 10.798], [4.396, 0.099, 5.723], [6.396, 0.504, 3.529], [11.009, 8.227, 1.92], [8.926, 8.499, 0.289], [7.285, 3.797, 8.387], [7.001, 4.04, 2.064], [8.244, 3.782, 10.849], [0.403, 10.957, 2.582], [7.409, 5.966, 4.038], [0.584, 2.421, 3.531], [2.23, 8.136, 7.585]], "Ta": [[7.101, 2.525, 10.049], [3.679, 4.158, 6.007], [0.489, 5.205, 10.147], [8.94, 6.627, 10.721], [8.184, 10.501, 0.448], [6.778, 3.624, 6.49], [6.338, 5.814, 2.345], [0.07, 0.899, 6.877], [5.707, 10.202, 4.599], [3.721, 3.482, 9.522], [6.525, 8.578, 8.727], [5.03, 8.862, 0.927], [8.861, 3.941, 1.616], [9.401, 5.68, 4.837], [9.258, 8.632, 6.034], [7.735, 1.478, 4.55], [10.284, 1.309, 2.814], [6.3, 7.013, 5.438], [2.317, 10.954, 1.57], [2.438, 2.781, 3.612], [2.817, 5.689, 1.608], [10.991, 8.905, 0.215], [1.21, 6.754, 6.797], [4.66, 0.703, 7.6]], "Zr": [[2.744, 9.637, 6.403], [3.399, 7.953, 3.685], [9.429, 3.657, 8.163], [0.282, 9.052, 3.7], [11.078, 1.471, 10.41], [7.843, 0.139, 7.813]]}}, "structure_relaxed_by_dft": {"cubic_cell_side_angstrom": 11.03, "positions_angstrom": {"O": [[3.492, 1.916, 8.877], [4.563, 5.173, 1.456], [2.277, 9.447, 2.945], [7.137, 10.889, 5.703], [5.402, 3.352, 10.439], [2.122, 6.283, 3.101], [5.091, 8.536, 10.075], [7.55, 9.999, 9.613], [2.311, 2.901, 5.655], [1.581, 1.17, 0.331], [8.528, 4.409, 6.2], [7.909, 8.979, 7.435], [5.754, 7.422, 7.249], [5.058, 6.57, 3.82], [9.617, 4.703, 3.19], [0.554, 0.803, 8.364], [7.487, 1.137, 0.223], [9.613, 10.686, 7.028], [5.602, 5.092, 6.067], [1.641, 9.527, 0.216], [0.029, 3.371, 9.525], [5.69, 10.17, 7.791], [4.316, 8.6, 5.377], [2.725, 5.812, 5.92], [7.357, 7.004, 9.552], [1.556, 6.487, 0.172], [9.655, 1.209, 4.716], [4.969, 2.603, 6.702], [6.71, 3.017, 4.618], [4.016, 3.909, 4.166], [10.644, 7.273, 9.996], [10.243, 5.148, 0.503], [10.627, 2.731, 6.789], [8.858, 1.717, 9.037], [6.926, 8.626, 4.75], [1.608, 8.143, 5.016], [4.888, 9.256, 3.019], [4.02, 10.499, 0.823], [10.966, 5.565, 5.706], [6.158, 7.307, 1.367], [2.216, 3.885, 2.11], [6.631, 9.758, 1.211], [9.01, 10.884, 2.115], [10.591, 7.959, 6.841], [6.172, 1.31, 8.705], [9.781, 7.453, 4.318], [7.844, 1.911, 6.549], [2.286, 4.298, 10.562], [9.585, 5.411, 9.069], [3.825, 4.553, 8.061], [1.289, 10.958, 5.674], [9.851, 9.821, 4.67], [3.124, 10.688, 7.965], [8.504, 2.3, 2.872], [10.172, 2.36, 1.114], [8.112, 6.843, 6.052], [1.104, 5.717, 8.275], [3.048, 1.179, 2.852], [8.063, 5.846, 1.254], [3.576, 7.567, 1.491], [10.182, 10.512, 10.718], [4.349, 0.111, 5.711], [6.351, 0.472, 3.484], [10.94, 8.133, 1.864], [8.888, 8.372, 0.295], [7.254, 3.71, 8.345], [6.925, 3.921, 1.99], [8.262, 3.786, 10.713], [0.452, 10.886, 2.509], [7.32, 5.855, 4.003], [0.614, 2.387, 3.578], [2.184, 8.149, 7.544]], "Ta": [[7.083, 2.484, 10.029], [3.655, 4.161, 6.018], [0.486, 5.275, 10.047], [8.81, 6.534, 10.631], [8.188, 10.357, 0.498], [6.752, 3.575, 6.47], [6.243, 5.691, 2.304], [10.962, 0.896, 6.583], [5.646, 10.105, 4.574], [3.739, 3.573, 9.587], [6.395, 8.468, 8.675], [4.99, 8.789, 0.948], [8.825, 3.896, 1.601], [9.321, 5.649, 4.797], [9.12, 8.63, 5.954], [7.686, 1.432, 4.523], [10.261, 1.314, 2.801], [6.218, 6.936, 5.393], [2.343, 10.892, 1.517], [2.475, 2.78, 3.59], [2.713, 5.659, 1.457], [11.006, 8.749, 0.14], [1.199, 6.759, 6.704], [4.573, 0.75, 7.611]], "Zr": [[2.709, 9.62, 6.333], [3.339, 7.825, 3.644], [9.405, 3.612, 8.113], [0.27, 8.988, 3.621], [11.025, 1.416, 10.192], [7.757, 0.077, 7.812]]}}, "run_times": ["melt and quench on the learned potential PET-MAD-S 1.6 (with VASP's single points, to correct its pressure), 6 runs (98 to 102 atoms): 5,098 to 7,630 s each on 4 vCPUs (AMD EPYC, Intel Xeon).", "r²SCAN+rVV10 relaxation in VASP, 6 runs (98 to 102 atoms): 489 to 3,289 s each on 16 vCPUs (AMD EPYC, Intel Xeon).", "r²SCAN response to a field in VASP, 4 runs (98 to 102 atoms): 1,272 to 2,618 s each on 16 vCPUs (AMD EPYC, Intel Xeon).", "r²SCAN+rVV10 force constants in VASP, 4 runs (98 to 102 atoms): 349 to 826 s each on 16 vCPUs (AMD EPYC, Intel Xeon).", "r²SCAN+rVV10 elastic constants in VASP, 6 runs (98 to 102 atoms): 988 to 1,439 s each on 16 vCPUs (AMD EPYC, Intel Xeon).", "HSE06 levels in VASP, 4 runs (98 to 102 atoms): 282 to 401 s each on 16 vCPUs (AMD EPYC).", "r²SCAN optical spectrum in VASP, 4 runs (98 to 102 atoms): 492 to 1,250 s each on 16 vCPUs (AMD EPYC, Intel Xeon).", "r²SCAN response to a field in VASP (again, by damped steps, as the Born charges had missed their sum rule) (98 atoms): 3,393 s on 16 vCPUs (AMD EPYC)."]}